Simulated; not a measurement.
{"material": "amorphous SiO₂/largely crystalline HfO₂ with an oxide layer of Mo, at 10.9×10¹⁴ cations/cm²", "family": "thinner and thicker dipole layers between amorphous silica and largely crystalline hafnia", "design": {"dopant": "Mo", "codopant": null, "share": 50, "cations": 12}, "added_cations_1e14_per_cm2": {"Mo": 10.88}, "method": "Learned potentials made this structure. NEP89 quenched the two films, and PET-MAD relaxed them, and then, with every mass set to 25 u, melted the middle of the stack at 5000 K, held it at 3200 K for 4.5 ps, cooled it to 1400 K in 9 ps and then to 100 K, and relaxed it. r²SCAN at 500 eV (PAW, Γ point, dipole correction) then relaxed it for up to 12 steps, towards 0.12 eV/Å. Atoms tagged 0 stayed where the potentials put them, and those tagged 2 moved as one body. The undoped stacks' and crystalline oxides' values were calculated beforehand in the DFT code, with the same PAW files. A threshold shift is the vacuum step of a blank, which is the same stack with a layer of HfO₂, less this stack's. The blank's layer has as many cations as this one. What HSE06 adds to the blank is taken from a blank with eight. No cell was tested for whether bonds still join the silica to the hafnia.", "check_against_measurements": "At this dose the method failed its check. With La, Al and Y, mean shifts from the blank were 0.37 V off, where predicting no shift gives 0.29, though the three came out in the measured order. From the stack with no layer, which wasn't the check's zero, they were 0.20 V off. The measured values were interpolated or scaled from other doses, and the other elements and quantities are unchecked at this one. No measured shift was compared for Mo.", "limits": "There is no silicon channel, gate metal or fixed charge, and the layer was put at the interface by hand. The potentials have no explicit long-range electrostatics. PET-MAD's energies favour large dipoles more than r²SCAN's do, so it probably exaggerates differences between layers. The slab's free faces can set its gap. The melt's height is fixed by an assumed volume for each oxide, which the added thickness mostly repeats.", "note": "This is one small glass. Its step scatters from glass to glass by 0.6 to 1.2 V, depending on the layer, so only the mean of many is a prediction. A state's shares are as the DFT code divides it among the atoms, and another division would give other shares.", "zero_of_the_shifts": "The blank only adds HfO₂ to HfO₂, which should shift nothing, yet its vacuum step lies 0.41 ± 0.05 V from that of the stack with no layer, for an unknown cause. So the zero of these shifts is unsure by about that much, and those from the blank were mostly more negative than the measured ones.", "threshold_shift_of_all_cells_V": {"mean": -0.455, "standard_error": 0.092, "cells": 126, "mean_from_the_stack_with_no_layer": -0.041}, "r2SCAN": {"vacuum_step_hafnia_less_silica_eV": 0.002, "slab_gap_eV": 1.649, "highest_filled_state_shares": {"Si": 0.0, "O": 0.95, "Hf": 0.05, "Mo": 0.0}, "lowest_empty_state_shares": {"Si": 0.01, "O": 0.4, "Hf": 0.0, "Mo": 0.59}, "threshold_shift_V": -1.626, "largest_force_left_eV_per_angstrom": 0.816, "dopants": {"Mo": {"effective_coordination_number": 3.91, "oxygen_bond_angstrom": 1.78, "share_of_its_oxygens_on_Si": 0.15, "share_of_its_oxygens_on_Hf": 0.22}}, "Si_O_Si_bridges": 45, "oxygens_on_one_Si": 6, "O_O_bonds": 0}, "structure_from_the_learned_potentials": {"cell_angstrom": [10.5, 10.5, 33.0], "elements": "Si Si O O O O Si Si O Si Si Si O O Si O O O O O Si Si Si O Si Si O O Si Si O Si O O O O O Si Si O O O O O O O O O O O Si O Si O O O Si O O O Si O O O O O O O O Si Si O O O O O Hf Hf Hf O O O Hf O O O O O Hf O Hf O Hf O O O O Hf O O Hf O Hf Hf Hf O O Hf Hf O Hf O O O O O Hf O O O O O Hf Hf Hf O Hf O Hf O O O O O O Hf O O O O O Hf O Hf Mo O O O O O O O O O O O O O Mo O O O O O Mo Mo O Mo Mo Mo O O O O Mo Mo O O O O O O O Mo O Mo O Mo O O O O", "tags": "111011101000100000101010100111110001000011100110010010100101111001100101112111111212122221212121122212221112112222121112212121122211112222221121111111111111111111111111111111111111111111111111", "positions_angstrom": [[1.658, 1.547, 11.134], [7.995, 1.163, 9.182], [1.912, 5.67, 9.604], [2.651, 1.291, 7.241], [1.854, 0.343, 10.103], [6.652, 9.602, 12.19], [3.941, 7.961, 12.349], [8.625, 1.405, 6.132], [5.094, 7.037, 11.685], [2.862, 2.906, 7.172], [1.826, 6.92, 8.524], [10.411, 3.842, 6.082], [0.933, 5.87, 14.681], [6.499, 3.457, 7.405], [7.624, 4.631, 7.449], [4.256, 3.054, 6.25], [7.015, 5.874, 6.625], [8.949, 10.359, 5.709], [4.573, 8.945, 13.494], [7.37, 8.236, 5.583], [9.478, 0.501, 11.719], [3.783, 0.12, 7.279], [2.438, 4.169, 9.956], [3.461, 9.398, 6.248], [7.808, 8.55, 11.709], [7.291, 8.768, 8.79], [8.755, 1.414, 7.775], [8.825, 3.795, 11.335], [8.768, 3.059, 12.778], [7.575, 4.007, 10.307], [10.174, 3.494, 13.497], [6.083, 3.967, 14.055], [2.096, 7.242, 5.378], [6.136, 8.044, 7.9], [7.091, 1.838, 5.646], [5.036, 3.12, 13.147], [9.135, 4.276, 6.995], [0.604, 6.722, 5.866], [6.324, 7.329, 6.436], [3.176, 3.6, 8.63], [2.993, 1.788, 12.044], [7.606, 7.123, 12.489], [7.205, 2.474, 9.811], [7.843, 4.937, 9.013], [9.776, 2.42, 5.5], [7.576, 8.067, 10.188], [1.627, 8.346, 9.269], [1.421, 3.504, 6.665], [3.222, 7.095, 7.701], [6.52, 4.873, 11.205], [3.409, 7.758, 6.223], [8.639, 8.682, 7.83], [6.313, 6.129, 12.225], [4.869, 7.239, 5.714], [3.347, 8.876, 11.159], [10.0, 7.893, 5.601], [8.78, 8.806, 6.182], [1.357, 2.999, 10.41], [7.026, 10.352, 9.037], [7.603, 3.577, 13.727], [3.565, 3.224, 12.52], [5.927, 3.734, 15.642], [5.748, 0.742, 14.536], [5.224, 0.85, 7.054], [3.758, 9.966, 8.74], [8.549, 1.47, 12.638], [3.444, 4.247, 11.256], [0.204, 5.249, 5.245], [0.657, 6.54, 7.483], [2.663, 9.477, 9.829], [5.748, 2.313, 6.533], [9.222, 0.834, 10.17], [2.369, 5.817, 20.229], [6.07, 2.423, 24.058], [7.779, 2.458, 27.75], [5.935, 0.657, 22.168], [7.094, 6.031, 22.231], [4.702, 4.199, 23.613], [4.591, 7.732, 23.628], [3.248, 7.778, 22.064], [4.943, 3.948, 18.419], [2.529, 5.962, 27.743], [9.963, 7.68, 23.548], [10.22, 2.461, 27.692], [0.806, 2.454, 24.097], [7.781, 5.956, 27.745], [2.522, 9.462, 27.747], [10.174, 7.713, 25.736], [8.925, 7.71, 27.322], [0.786, 5.993, 24.085], [6.338, 9.458, 26.222], [10.24, 3.722, 18.861], [8.926, 0.707, 27.324], [8.776, 5.816, 23.354], [7.451, 4.204, 25.933], [6.051, 5.948, 24.071], [8.448, 0.65, 22.114], [3.672, 0.709, 27.322], [4.924, 0.708, 25.738], [7.454, 0.705, 25.936], [2.102, 2.472, 22.444], [4.925, 7.707, 25.736], [3.672, 7.71, 27.319], [3.675, 4.21, 27.324], [9.887, 0.702, 23.571], [8.784, 9.36, 23.818], [3.833, 2.269, 16.609], [1.089, 5.962, 26.216], [7.26, 9.49, 22.431], [10.366, 6.521, 19.649], [6.339, 5.956, 26.221], [7.452, 7.709, 25.934], [4.924, 4.208, 25.739], [10.176, 0.709, 25.737], [0.803, 9.447, 24.026], [10.221, 5.962, 27.69], [2.142, 5.966, 22.286], [8.574, 7.816, 21.795], [3.188, 0.73, 22.146], [2.202, 7.713, 25.928], [2.204, 0.712, 25.931], [3.48, 9.462, 23.891], [6.338, 2.455, 26.222], [7.213, 2.308, 22.308], [1.086, 9.462, 26.217], [8.781, 2.611, 23.619], [4.578, 0.702, 23.662], [10.216, 9.462, 27.692], [1.089, 2.461, 26.219], [2.527, 2.462, 27.748], [6.219, 4.183, 22.158], [6.045, 7.745, 22.209], [6.956, 9.556, 20.288], [10.164, 0.697, 15.445], [4.963, 9.458, 27.69], [8.926, 4.206, 27.32], [4.969, 2.458, 27.696], [4.971, 5.962, 27.696], [7.774, 9.458, 27.755], [2.203, 4.211, 25.933], [3.535, 5.96, 23.819], [10.034, 4.214, 23.65], [10.175, 4.207, 25.734], [2.054, 9.483, 22.339], [1.222, 7.85, 13.758], [1.289, 1.374, 18.026], [0.78, 7.704, 22.093], [0.712, 0.743, 22.122], [10.278, 8.182, 15.08], [0.46, 1.03, 12.089], [6.039, 9.477, 24.104], [3.513, 6.831, 17.918], [9.414, 1.199, 19.065], [8.594, 3.439, 21.032], [1.698, 9.782, 19.96], [6.099, 1.228, 17.688], [5.9, 5.528, 13.678], [1.983, 2.618, 20.299], [3.744, 5.64, 19.093], [5.646, 9.104, 18.186], [6.238, 8.512, 15.461], [2.88, 7.039, 13.161], [3.535, 2.474, 23.947], [8.166, 9.661, 16.931], [8.916, 7.297, 19.904], [1.416, 3.001, 18.714], [0.811, 3.503, 16.1], [6.181, 9.706, 14.029], [5.324, 2.814, 17.141], [8.624, 2.803, 19.361], [9.161, 9.427, 11.897], [4.434, 0.412, 19.856], [3.331, 4.155, 22.116], [7.809, 5.933, 20.286], [6.694, 8.084, 17.235], [6.035, 0.323, 19.43], [6.923, 1.845, 20.09], [7.638, 3.418, 18.1], [9.608, 9.211, 19.841], [2.607, 3.713, 13.78], [2.515, 4.175, 18.036], [8.238, 7.56, 18.205], [8.101, 9.767, 14.336], [1.005, 4.144, 14.559], [0.422, 7.724, 12.287], [9.405, 9.703, 15.645], [0.36, 9.415, 17.45], [0.321, 10.204, 18.99], [6.084, 6.521, 17.197], [5.078, 6.11, 20.068], [0.791, 4.235, 22.155], [1.818, 9.43, 13.863]]}, "structure_after_r2SCAN": {"cell_angstrom": [10.5, 10.5, 33.0], "elements": "Si Si O O O O Si Si O Si Si Si O O Si O O O O O Si Si Si O Si Si O O Si Si O Si O O O O O Si Si O O O O O O O O O O O Si O Si O O O Si O O O Si O O O O O O O O Si Si O O O O O Hf Hf Hf O O O Hf O O O O O Hf O Hf O Hf O O O O Hf O O Hf O Hf Hf Hf O O Hf Hf O Hf O O O O O Hf O O O O O Hf Hf Hf O Hf O Hf O O O O O O Hf O O O O O Hf O Hf Mo O O O O O O O O O O O O O Mo O O O O O Mo Mo O Mo Mo Mo O O O O Mo Mo O O O O O O O Mo O Mo O Mo O O O O", "tags": "111011101000100000101010100111110001000011100110010010100101111001100101112111111212122221212121122212221112112222121112212121122211112222221121111111111111111111111111111111111111111111111111", "positions_angstrom": [[1.618, 1.558, 11.107], [7.986, 1.164, 9.187], [1.911, 5.677, 9.598], [2.651, 1.291, 7.241], [1.81, 0.327, 10.102], [6.626, 9.534, 12.224], [3.841, 7.978, 12.347], [8.625, 1.405, 6.132], [5.022, 7.002, 11.828], [2.862, 2.906, 7.172], [1.826, 6.92, 8.524], [10.411, 3.842, 6.082], [0.896, 5.804, 14.794], [6.499, 3.457, 7.405], [7.624, 4.631, 7.449], [4.256, 3.054, 6.25], [7.015, 5.874, 6.625], [8.949, 10.359, 5.709], [4.373, 9.078, 13.418], [7.37, 8.236, 5.583], [9.448, 0.48, 11.748], [3.783, 0.12, 7.279], [2.421, 4.172, 9.951], [3.461, 9.398, 6.248], [7.791, 8.507, 11.737], [7.291, 8.768, 8.79], [8.755, 1.414, 7.775], [8.727, 3.758, 11.419], [8.667, 3.006, 12.86], [7.541, 4.014, 10.324], [10.043, 3.478, 13.612], [5.987, 3.909, 14.179], [2.096, 7.242, 5.378], [6.136, 8.044, 7.9], [7.091, 1.838, 5.646], [4.937, 3.15, 13.193], [9.135, 4.276, 6.995], [0.604, 6.722, 5.866], [6.324, 7.329, 6.436], [3.176, 3.6, 8.63], [2.962, 1.784, 12.002], [7.572, 7.07, 12.487], [7.197, 2.482, 9.792], [7.843, 4.937, 9.013], [9.776, 2.42, 5.5], [7.586, 8.073, 10.19], [1.584, 8.362, 9.218], [1.421, 3.504, 6.665], [3.222, 7.095, 7.701], [6.461, 4.88, 11.198], [3.409, 7.758, 6.223], [8.639, 8.682, 7.83], [6.269, 6.086, 12.287], [4.869, 7.239, 5.714], [3.328, 8.804, 11.067], [10.0, 7.893, 5.601], [8.78, 8.806, 6.182], [1.329, 3.001, 10.36], [7.026, 10.352, 9.037], [7.484, 3.446, 13.829], [3.49, 3.222, 12.529], [5.755, 3.648, 15.756], [5.791, 0.875, 14.362], [5.224, 0.85, 7.054], [3.758, 9.966, 8.74], [8.504, 1.404, 12.695], [3.399, 4.251, 11.264], [0.204, 5.249, 5.245], [0.657, 6.54, 7.483], [2.629, 9.478, 9.795], [5.748, 2.313, 6.533], [9.182, 0.799, 10.195], [1.576, 5.486, 20.597], [5.051, 2.02, 24.429], [6.722, 2.061, 28.12], [4.963, 0.304, 22.532], [5.989, 5.595, 22.479], [3.699, 3.784, 23.994], [3.6, 7.338, 23.995], [2.267, 7.39, 22.442], [4.461, 3.951, 18.494], [1.473, 5.566, 28.114], [8.939, 7.284, 23.911], [9.164, 2.064, 28.063], [-0.242, 2.071, 24.469], [6.724, 5.56, 28.115], [1.466, 9.065, 28.118], [9.118, 7.317, 26.106], [7.869, 7.313, 27.693], [-0.266, 5.594, 24.449], [5.282, 9.061, 26.593], [9.554, 3.361, 19.231], [7.87, 0.31, 27.695], [7.748, 5.45, 23.569], [6.395, 3.808, 26.304], [5.015, 5.552, 24.375], [7.479, 0.257, 22.448], [2.616, 0.312, 27.693], [3.868, 0.311, 26.108], [6.397, 0.309, 26.307], [1.104, 2.06, 22.884], [3.869, 7.31, 26.106], [2.616, 7.314, 27.69], [2.619, 3.813, 27.695], [8.872, 0.299, 23.95], [7.732, 8.947, 24.152], [3.42, 2.454, 16.501], [0.033, 5.566, 26.587], [6.236, 9.132, 22.751], [9.449, 6.237, 19.906], [5.282, 5.56, 26.592], [6.396, 7.312, 26.305], [3.868, 3.811, 26.11], [9.12, 0.312, 26.107], [-0.245, 9.04, 24.402], [9.165, 5.565, 28.06], [1.146, 5.571, 22.683], [7.647, 7.562, 22.006], [2.213, 0.32, 22.526], [1.146, 7.316, 26.299], [1.148, 0.315, 26.302], [2.457, 9.061, 24.293], [5.282, 2.058, 26.593], [6.244, 1.911, 22.684], [0.03, 9.066, 26.588], [7.759, 2.217, 23.999], [3.592, 0.304, 24.036], [9.16, 9.066, 28.062], [0.033, 2.064, 26.59], [1.471, 2.065, 28.119], [5.257, 3.72, 22.54], [5.081, 7.384, 22.552], [5.903, 9.313, 20.547], [9.648, 0.447, 15.807], [3.907, 9.061, 28.061], [7.87, 3.809, 27.69], [3.913, 2.061, 28.067], [3.915, 5.565, 28.066], [6.718, 9.061, 28.126], [1.147, 3.814, 26.304], [2.502, 5.562, 24.197], [9.0, 3.845, 24.003], [9.119, 3.81, 26.105], [1.066, 9.086, 22.77], [0.928, 7.66, 13.534], [0.59, 1.055, 18.323], [-0.212, 7.296, 22.477], [-0.269, 0.336, 22.537], [10.319, 8.153, 15.09], [0.403, 1.115, 12.07], [5.01, 9.092, 24.445], [3.133, 6.51, 18.571], [8.698, 0.857, 19.397], [7.786, 3.051, 21.413], [0.776, 9.447, 20.342], [5.395, 1.181, 17.864], [5.927, 5.478, 13.757], [1.052, 2.086, 20.751], [3.064, 5.218, 19.649], [4.924, 9.086, 18.195], [5.738, 8.902, 15.598], [2.7, 7.074, 13.087], [2.515, 2.069, 24.355], [7.772, 8.954, 16.98], [7.965, 6.923, 20.253], [0.708, 2.594, 19.157], [0.772, 3.418, 16.166], [6.018, 9.751, 14.026], [4.884, 2.823, 17.229], [7.894, 2.466, 19.752], [9.153, 9.389, 11.947], [3.584, 0.356, 19.978], [2.348, 3.739, 22.489], [7.0, 5.472, 20.643], [6.027, 8.035, 17.297], [5.183, 0.11, 19.569], [6.148, 1.518, 20.35], [7.014, 3.195, 18.473], [8.718, 8.837, 19.913], [2.478, 3.679, 13.742], [2.003, 3.695, 18.671], [7.025, 7.247, 18.666], [7.915, 9.42, 14.456], [0.927, 4.084, 14.635], [-0.068, 6.968, 12.372], [9.143, 9.355, 15.836], [-0.227, 9.108, 17.678], [-0.499, 9.841, 19.256], [5.305, 6.62, 16.799], [4.321, 5.465, 20.841], [-0.187, 3.845, 22.533], [1.202, 9.246, 13.034]]}, "run_times": ["melt and quench of 2 cells with the learned potential PET-MAD, 64 runs (192 atoms): 2,609 to 7,186 s each on 4 vCPUs (AMD EPYC, Intel Xeon).", "r²SCAN relaxation, 127 runs (192 atoms): 134 to 1,825 s each on 16 vCPUs (AMD EPYC, Intel Xeon).", "HSE06 single point, 4 runs (192 atoms): 673 to 874 s each on 16 vCPUs (AMD EPYC)."]}